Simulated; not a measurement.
{"fragment": "cyclo[CH(CH3)CH2CH2CH2CH2]", "formula": "C6H12", "face": "D0₂₃-ZrAl₃(110)", "about": "Part of a network of reactions for the thermal atomic layer deposition of ZrAl3 on itself. The slab was cut from the crystal at rev-vdW-DF2's lattice (a = 4.007, c = 17.296 Å), and is 8.6 Å thick, with its lowest 57% of atoms held and Al outermost. In rev-vdW-DF2 it had the lowest surface energy of 26 endings of 5 low-index faces that aren't polar, each in its smallest cell, at chemical potentials midway between those of the film's equilibria with its two neighbouring solids. In rev-vdW-DF2's tests of this slab with Cl, CO and an adatom, a finer k-mesh than the energies' moved an energy of adsorption by up to 0.03 eV (1.9%), a wider cell (where the site was the same) by 0.01 eV (0.7%), and more held layers by 0.05 eV (3.6%), where the percentages are of those energies' mean size. The film is taken to be this form of the crystal, though it may grow in another, or be amorphous.", "method": "Plane-wave PAW DFT. rev-vdW-DF2 made the structures and vibrations, from starts that learned potentials proposed, and r²SCAN+rVV10, optB88-vdW and RPBE are single points on those structures. optB88-vdW is close kin to rev-vdW-DF2, so their agreement shows little, and RPBE has no dispersion, so it binds large fragments too weakly. A star marks what is adsorbed. Each fragment is alone in its cell on a clean face, where a film that grows is crowded and rough. Energies are electronic, with no zero-point energy unless they say so. The slab is Al66Zr18, with its lowest 48 atoms held, in a cell of 1.47 nm² by 27.5 Å, with a dipole correction. Its k-mesh is 2×2 shifted for structures and 3×3 shifted for energies, which are extrapolated from a Gaussian smearing of 0.2 eV. Each energy had a search for lower electronic states. rev-vdW-DF2's also tested for a magnet, and the other methods have spin only where it found one. Free molecules and solids were relaxed in rev-vdW-DF2 too, in cells and meshes of their own, and each method has one cutoff for them and the slab. Atoms count as bonded within 1.22 times the sum of their covalent radii plus 0.1 Å, and hollows of different stacking aren't told apart. Wavenumbers are with the slab held still, so by the reduced mass the stretch of a bond to one of its atoms is too low, by up to about half where that atom is much the lighter.", "search": "The learned potential PET-MAD relaxed 112 starts, which were made by docking it at random sites. It then tried 96 changes to the lowest. Another learned potential relaxed 144 more starts. DFT relaxed 5 of the proposed structures.", "known_errors": ["Against 9 binding energies of H, O and small molecules on Ru, Rh and Ir, derived from measurements, the mean absolute error was 0.33 eV (29% of the mean size) in rev-vdW-DF2, 0.49 (43%) in r²SCAN+rVV10, 0.33 (29%) in optB88-vdW and 0.29 (25%) in RPBE. In rev-vdW-DF2, all of them were too strong. RPBE's error is mostly that of NH₃ and two alkanes, which it binds too weakly or not at all. In rev-vdW-DF2, 7 differences between them of over 0.2 eV (0.61 on average) were 25% off, and 100% had the right sign. So rev-vdW-DF2 missed our pass mark (0.2 eV and 25%, with differences under 50% off and 85% right in sign). Trends between faces are barely tested. No measured case had a halogen, a precursor or a large ligand, or was on Mo or a compound.", "A random 75 early fragments were searched again, about three times as hard and from another seed. In rev-vdW-DF2 that found a state over 0.1 eV lower (3% of a mean formation energy) in 6 of them, by at most 0.8 eV. The larger ones among them had had about 50 to 65 starts on PET-MAD, where later ones have 112."], "adsorption_energy_eV": {"reaction": "cyclo[CH(CH3)CH2CH2CH2CH2](g) → cyclo[CH(CH3)CH2CH2CH2CH2]*", "rev-vdW-DF2": -0.49, "r²SCAN+rVV10": -0.46, "optB88-vdW": -0.58, "RPBE": 0.18, "range": "0.76 eV, 178% of their mean size (0.12 eV without RPBE)", "signs": "differ, but only by RPBE's"}, "formation_energy_eV": {"reaction": "6 CH4(g) → cyclo[CH(CH3)CH2CH2CH2CH2]* + 6 H2(g)", "rev-vdW-DF2": 3.51, "r²SCAN+rVV10": 4.09, "optB88-vdW": 3.44, "RPBE": 5.03, "range": "1.59 eV, 40% of their mean size (0.65 eV without RPBE)", "signs": "agree"}, "desorption": {"about": "Whole, by detailed balance with an ideal gas, assuming that every collision sticks with no barrier, on 15 sites a nm². It may react sooner. The adsorbate's atoms vibrate harmonically on a rigid slab, with imaginary modes and those under 50 cm⁻¹ raised to that, which understates the entropy of what is loosely bound.", "°C": [200, 300, 400], "rev-vdW-DF2_zero_point_change_on_adsorbing_eV": -0.02, "free_energy_of_adsorption_at_10_Pa_eV": {"rev-vdW-DF2": [0.69, 0.92, 1.16], "r²SCAN+rVV10": [0.72, 0.96, 1.19], "optB88-vdW": [0.59, 0.83, 1.06]}, "log10_rate_constant_per_s": {"rev-vdW-DF2": [11.3, 12.0, 12.5], "r²SCAN+rVV10": [11.6, 12.3, 12.8], "optB88-vdW": [10.3, 11.2, 11.8], "range": [1.3, 1.1, 1.0]}, "unbound_at_this_structure_or_too_weakly_bound_for_a_rate_in": ["RPBE"]}, "in_rev-vdW-DF2": {"bonded": "no bond to the slab", "bonds_to_the_slab_Å": "none, and the nearest contact is 2.29 Å", "own_bonds_Å": {"C1–C5": 1.52, "C5–C7": 1.53, "C7–C10": 1.53, "C10–C13": 1.55, "C5–C16": 1.53, "C13–C16": 1.55}, "bader_charge_e": -0.1, "bader_charges_e": {"C1": 0.02, "C5": 0.06, "C7": 0.03, "C10": 0.03, "C13": 0.03, "C16": 0.03}, "work_function_eV": {"clean": 4.21, "with_it": 4.04}, "largest_move_of_a_slab_atom_Å": 0.02, "wavenumbers_cm-1": "24 32 40 53 56 62 87 188 232 296 422 517 606 734 789 834 874 893 895 938 967 988 1016 1084 1123 1157 1167 1188 1228 1243 1254 1256 1275 1289 1318 1358 1425 1431 1433 1438 1441 1453 2687 2892 2908 2918 2922 2927 2961 2968 2975 2985 2987 2992", "poses_and_their_eV_above_it_on_the_structures_mesh": [["no bond to the slab", 0.0], ["no bond to the slab", 0.02]], "structure_Å": "C1 0.00 0.00 3.43; H2 0.65 -0.77 2.99; H3 0.10 -0.06 4.53; H4 0.38 0.98 3.12; C5 -1.45 -0.20 3.02; H6 -1.49 -0.12 1.90; C7 -2.45 0.82 3.57; H8 -2.32 0.90 4.66; H9 -2.32 1.83 3.14; C10 -3.81 0.20 3.22; H11 -4.63 0.57 3.86; H12 -4.08 0.46 2.18; C13 -3.60 -1.34 3.35; H14 -4.06 -1.87 2.50; H15 -4.08 -1.74 4.25; C16 -2.07 -1.55 3.40; H17 -1.73 -2.36 2.73; H18 -1.74 -1.82 4.42"}, "run_times": ["a search for a fragment's poses with the learned potential PET-MAD (102 atoms): 544 s on 16 vCPUs (AMD EPYC).", "relaxations with a learned potential, and not DFT (102 atoms): 27 s on one shared H100.", "rev-vdW-DF2 relaxation of a slab, 6 runs (84 to 102 atoms): 34 to 621 s each on 16 vCPUs (AMD EPYC, Intel Xeon).", "rev-vdW-DF2 single point on a slab, with a search for lower electronic states, 3 runs (84 to 102 atoms): 20 to 343 s each on 16 vCPUs (AMD EPYC).", "r²SCAN+rVV10 single point on a slab, with a search for lower electronic states, 2 runs (84 to 102 atoms): 112 to 212 s each on 16 vCPUs (AMD EPYC).", "optB88-vdW single point on a slab, with a search for lower electronic states, 2 runs (84 to 102 atoms): 50 to 71 s each on 16 vCPUs (AMD EPYC).", "RPBE single point on a slab, with a search for lower electronic states, 2 runs (84 to 102 atoms): 30 to 121 s each on 16 vCPUs (AMD EPYC, Intel Xeon).", "rev-vdW-DF2 force constants of an adsorbate by finite differences in the DFT code, 3 runs (102 atoms): 548 to 823 s each on 16 vCPUs (AMD EPYC, Intel Xeon)."]}